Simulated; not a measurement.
{"material": "amorphous Si₅₅B₃₆Zr₉ oxide", "nominal_atomic_percent": {"B": 12.77, "O": 64.54, "Si": 19.5, "Zr": 3.19}, "how_its_cells_were_made": "The learned potential PET-MAD-S 1.6 cooled 6 melts of about 100 atoms (starting temperature 4200 to 4500 K) at 120 K/ps, with its pressure corrected to DFT's, to 45% of their starting temperature, and then to 300 K in a few ps. VASP, in r²SCAN+rVV10 without spin, then relaxed each glass's atoms and volume at 0 K. Springs kept the hot anions from pairing. So fast a quench leaves more disorder than a real glass has, and the composition may really crystallise or unmix.", "cell": "Number 5 of 6. One cell's values scatter about the glass's.", "atoms_in_the_cell": {"B": 14, "O": 67, "Si": 20, "Zr": 3}, "structure": {"method": "A learned potential's quench, last relaxed in r²SCAN+rVV10 by our DFT code.", "cubic_cell_side_angstrom": 11.37, "positions_angstrom": {"B": [[1.95, 5.36, 8.39], [10.74, 11.15, 6.75], [9.8, 4.19, 7.18], [0.47, 0.85, 2.98], [8.53, 0.42, 6.02], [9.95, 5.14, 9.27], [10.39, 6.88, 1.51], [4.0, 6.86, 1.5], [2.67, 9.45, 10.79], [1.48, 10.01, 5.85], [10.38, 7.57, 8.51], [0.69, 4.92, 10.4], [1.48, 5.52, 4.83], [10.91, 9.94, 9.04]], "O": [[8.29, 8.41, 4.42], [9.3, 4.22, 8.45], [10.2, 7.36, 2.79], [5.92, 10.34, 1.44], [2.58, 3.45, 2.52], [5.15, 3.66, 11.34], [8.14, 10.49, 5.87], [6.81, 3.94, 5.87], [2.82, 10.36, 0.45], [2.0, 8.3, 11.06], [9.36, 6.51, 0.72], [1.07, 1.07, 0.3], [11.06, 11.14, 3.26], [10.87, 5.03, 6.91], [0.11, 10.74, 10.01], [0.27, 6.79, 0.97], [4.81, 7.9, 1.22], [7.38, 8.24, 0.9], [0.84, 4.47, 4.21], [2.34, 9.6, 6.74], [3.57, 1.5, 0.97], [0.34, 2.15, 3.1], [9.47, 6.25, 5.06], [4.52, 2.73, 5.77], [2.71, 7.04, 1.88], [8.53, 2.72, 1.24], [9.8, 6.48, 9.09], [7.81, 6.4, 2.81], [9.83, 0.71, 6.32], [6.58, 1.39, 2.4], [1.29, 5.79, 9.5], [10.74, 4.62, 10.27], [5.88, 9.57, 4.78], [4.39, 5.52, 1.37], [3.28, 2.6, 9.9], [5.69, 9.17, 10.44], [4.76, 5.19, 6.8], [10.59, 7.62, 7.14], [7.36, 1.97, 10.39], [2.78, 1.62, 7.44], [9.35, 3.42, 6.18], [5.23, 9.75, 7.86], [0.93, 9.06, 1.99], [3.81, 0.16, 5.51], [8.24, 3.0, 3.84], [6.37, 3.96, 2.29], [2.81, 5.46, 5.08], [1.47, 4.29, 11.32], [1.63, 9.57, 4.49], [1.79, 0.18, 2.56], [10.0, 1.49, 10.71], [8.22, 0.16, 0.78], [0.8, 1.86, 9.18], [5.06, 0.27, 9.69], [10.7, 8.62, 9.32], [2.0, 4.01, 8.08], [7.83, 10.63, 3.25], [5.66, 3.08, 8.11], [3.28, 9.65, 9.61], [0.73, 6.61, 5.23], [2.53, 6.29, 7.59], [10.47, 10.49, 7.9], [7.63, 1.43, 5.83], [0.46, 10.92, 5.99], [4.14, 7.61, 5.92], [2.15, 2.19, 4.91], [6.88, 5.72, 0.39]], "Si": [[7.46, 2.76, 2.47], [7.44, 9.78, 4.59], [10.74, 6.4, 6.06], [3.33, 1.63, 5.9], [8.54, 1.59, 0.04], [8.01, 2.96, 5.44], [7.13, 11.29, 1.97], [4.84, 10.08, 9.37], [0.98, 10.11, 3.16], [2.4, 0.44, 0.97], [1.49, 7.8, 1.14], [0.11, 0.97, 10.34], [2.22, 2.52, 8.66], [8.91, 7.1, 3.8], [7.84, 6.73, 1.21], [1.57, 3.11, 3.72], [5.94, 8.93, 0.64], [5.8, 4.72, 1.01], [3.58, 6.19, 6.34], [5.41, 3.73, 6.64]], "Zr": [[5.47, 2.17, 9.8], [4.34, 9.61, 6.12], [3.09, 3.45, 0.62]]}}, "density": {"method": "The volume that VASP's r²SCAN+rVV10 gave after the learned potential's quench.", "known_error": "It was 4% from the measured density (root mean square) in 45 oxide glasses and dense films.", "g_per_cm3": 2.33}, "thermal_conductivity": {"method": "Calculated by the harmonic theory of Allen and Feldman, in r²SCAN+rVV10 without spin, by our plane-wave PAW DFT code. That relaxed the cell's atoms again at its volume, to 0.003 eV/Å, and found its force constants by perturbation theory, at 500 eV and Γ. They were interpolated to 4×4×4 wavevectors, with the long-ranged forces of the Born charges. A mode's diffusivity sums its couplings to the others by the heat flux, and we gave that sum's delta function a Gaussian's standard deviation of 1.6 meV, which is four spacings of the lower half of the modes. The modes have Bose–Einstein statistics, and the structure is frozen at every temperature. Anharmonicity, the long free paths of sound waves, any electrons' heat and a film's interfaces are left out.", "known_error": "It usually reads low, and it failed its check on films. For about 55 bulk oxide glasses at room temperature, it gave a median 0.8 of the measured value, and 0.65 to 1.1 for eight in ten. About a quarter of those were measured as diffusivities, which we multiplied by our own heat capacities. For 19 oxide and nitride films the median was 0.8 too, but that range was 0.5 to 1.6, and it predicted the changes between one laboratory's films no better than assuming none. In–Zn and In–Ga–Zn oxides read 0.45 to 0.75, and no oxide of Hf or Zr could be checked. Other temperatures are nearly unchecked, and the cold values can be much lower still, as Si₃N₄'s was at 100 K.", "at_300_k_w_per_m_k": 0.65, "along_x_y_and_z_at_300_k_w_per_m_k": [0.601, 0.779, 0.57], "by_temperature_w_per_m_k": {"100 K": 0.35, "150 K": 0.463, "200 K": 0.543, "250 K": 0.603, "300 K": 0.65, "400 K": 0.719, "500 K": 0.766, "600 K": 0.798}}, "dielectric_response": {"method": "Perturbation theory in r²SCAN+rVV10 by our DFT code, on a shifted 2×2×2 mesh, with the ions' part from the harmonic modes at Γ. One soft mode can dominate that part in a cell.", "known_error": "These weren't themselves checked against measurements. In 356 oxide cells both constants were a median 2% above those of a method in VASP, whose static constant erred by about 25% against measured oxides. That one was 1.6 to 1.8 times too high for five of nine films with much La or Zr, and only 0.4 to 0.6 of the four highest measured constants, those of Nb₂O₅, SrTa₂O₆, LaLuO₃ and a bismuth borate.", "electronic_dielectric_constant": 2.29, "static_dielectric_constant": 4.28, "mean_born_charges_e": {"B": 2.23, "O": -1.65, "Si": 3.3, "Zr": 4.35}}, "run_times": ["r²SCAN+rVV10 relaxation, perturbation theory with a field and Allen–Feldman sums in our DFT code (104 atoms): 516 s on 16 vCPUs (AMD EPYC)."]}